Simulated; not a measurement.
{"formula": "CaRu2Al2B", "space_group": "P4/mmm", "property": "optical response and colour of a metal", "method": {"name": "r²SCAN", "program": "dft", "known_error": "In our tests on 21 metals, its reflectance near 633 nm missed the measured one by 4 percentage points in the median, but by 19 to 28 in copper, TiN and AuAl₂, and in an earlier test by 38 in VN."}, "notes": ["The spectrum is that of independent particles, without local fields or spin–orbit coupling. The free electrons' damping isn't calculated, but taken as 0.1 eV. The transitions between bands are smeared by 0.1 eV, and their lifetimes, which would smooth peaks and dips, are left out.", "A reflectance is a flat surface's at normal incidence, and the colour is that of its mirror reflection in daylight. They and ε are means over polarisations. The film is free-standing and has that mean ε, and the sunlight is AM1.5G. The sphere is far smaller than the wavelength, and a value for a range is a mean over photon energy. The dip is the lowest clear local minimum from 390 to 750 nm, and its place is only rough.", "The lowest plasmon is taken as the first energy at which ε₁ rises through zero with an ε₂ under 2, or under 5 if that zero is sharp. The strongest peak of energy loss can lie far higher. Over 8 eV ε₁ often grazes zero, so the plasmon can be many eV wide, and another zero could have counted. Its energy hasn't been tested against measurement."], "values": {"unscreened_plasma_energy_of_free_electrons_eV": 4.06, "polarisation_of_plasmon_and_onset": "none, as they are those of the mean ε", "lowest_plasmon_eV": 16.56, "interband_onset_eV": null, "reflectance_percent": {"450 nm": 41, "550 nm": 34, "633 nm": 39, "650 nm": 40}, "permittivity_at_633_nm": {"ε1": 2.3, "ε2": 10}, "dip_in_reflectance": {"wavelength_nm": 530, "reflectance_percent": 33}, "interband_ε2": {"0.5 eV": 26, "0.75 eV": 22, "1 eV": 20, "1.25 eV": 16, "1.5 eV": 11, "2 eV": 9.6, "3 eV": 9.7, "5 eV": 8.0}, "colour_CIELAB": {"L*": 66, "a*": 6, "b*": -5, "C*": 8}, "sunlight_absorbed_by_an_opaque_piece_percent": 53, "daylight_through_a_10_nm_film_percent": 43, "width_of_hyperbolic_range_eV": 0.0, "absorption_of_a_small_sphere_in_water_um2_per_um3": {"400 to 700 nm": 17, "700 to 1350 nm": 9.9}, "mean_interband_ε2_from_800_to_2500_nm": 19}, "structure": {"cell": {"a": 4.193, "c": 5.517}, "sites": [["Ca", "1a", 0, 0, 0], ["Ru", "2e", 0, 0.5, 0.5], ["Al", "2h", 0.5, 0.5, 0.2453], ["B", "1b", 0, 0, 0.5]], "relaxed_in": "r²SCAN", "starting_structure": "a calculated one, made by putting other elements into a structure from the Materials Project or the Crystallography Open Database and relaxing it with the learned potential PET-OMat"}, "ground_state": {"method": "r²SCAN", "program": "dft", "energy_above_hull_meV_per_atom": 38, "magnetic_order": "none"}, "notes_on_the_results": {"notes": ["The mean ε₁ first rises through zero at 1.60 eV, but with an ε₂ of 10 that is too damped to count as a plasmon. The lowest zero that is sharp, or has little loss, is the plasmon at 16.56 eV.", "Up to 8 eV, the mean ε₂ of the transitions between bands has local peaks of 26 at 0.5 eV, 12 at 2.7 eV and 7.6 at 6.6 eV. It is already over 1 at 0.3 eV, the lowest energy that is looked at, so no onset is given. A clear window, in which it stays under 1 just above the plasmon, is looked for only where the plasmon lies under 5 eV.", "At 633 nm, depending on the polarisation, it reflects 37% across c and 43% along c, a contrast of 6 points.", "Between 0.5 and 5 eV, a small sphere of it in water absorbs with its most prominent peak at 1.56 eV, where its cross-section for each volume is 16 μm² per μm³ and ε is −0.50 + 7.7i for the polarisation that absorbs most. By 5 eV that cross-section has risen further, to 60. The sphere's plasmon needs ε₁ near −3.5 and a small ε₂.", "From 4.23 eV to 5.34 eV, ε₁ is negative for one polarisation and positive for another, and that is the widest of several such stretches. But to count as hyperbolic it has to be larger in size than ε₂ in both, and no such range is 0.05 eV wide. Within that stretch it comes nearest at 4.84 eV, where ε is 2.5 + 10i across c and −1.5 + 6.3i along c."]}, "run_times": {"this_property": ["r²SCAN single point with independent-particle optics (6 atoms, 640 k-points, 320-point k-mesh for the optics, 72 bands, k·p interpolation between the k-points): 34 s on 4 vCPUs (AMD EPYC)."]}}